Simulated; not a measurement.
{"material": "amorphous Sc₀.₇Zr₀.₃O₁.₆₅ on Si", "family": "amorphous insulators on silicon, germanium and other cubic channels", "design": {"channel": "Si", "host": "Sc", "guest": "Zr", "share": 0.3, "nitrogen": 0}, "what": "one periodic stack of amorphous Sc₀.₇Zr₀.₃O₁.₆₅ and Si(001), with two interfaces", "formula": "Sc30Zr13O87Si88", "method": "A stack is periodic, with two abrupt interfaces on Si(001), and has no native oxide, interlayer, hydrogen or fixed charge. The insulator has just enough extra anions to take the electrons of the faces' cut bonds. The insulator was melted and quenched between the faces by the learned potential PET-MAD, with every mass set to 25 u, under restraints that keep the channel whole, its back bonds free of anions, the anions apart and the film unpolarised. Then r²SCAN relaxed it for up to about eight steps at one k-point, with the channel's inner planes held, and lined up the two sides by the potentials at their atoms. The insulator's edges are medians over 6 cells of the glass alone, which PET-MAD quenched and r²SCAN relaxed. They are from PBE0 with 1/ε∞ of exact exchange, in one snapshot of PET-MAD's zero-point and 300 K vibrations. The channel's edges are HSE06's at r²SCAN's lattice, with the valence edge raised as spin–orbit coupling raises r²SCAN's. The code is our DFT code, but for the channel's lattice and spin–orbit shift and the glass's ε∞, which are VASP's.", "check_against_measurements": {"summary": "This method failed its check, against internal photoemission from one group on 12 channels and photoemission from seven groups on silicon. Between channels, a change in the insulator's conduction edge over the channel's valence edge was 0.68 eV off (root mean square), where 0.5 was allowed and predicting no change gives 0.70. A change of insulator was 0.69 eV off for electrons, against 0.64, and 0.87 for holes, against 0.92. Without silica, both were about twice as far off as predicting no change. Against internal photoemission, the conduction edges of insulators other than silica lay 0.5 eV too low on silicon, on average, and 0.5 eV too high on germanium. Barriers for holes were 0.7 eV too high on average, and Al₂O₃'s and HfO₂'s on silicon 0.9 to 2.3 eV too high. Nine of the alloy channels weren't compared, SiGe among them. The channel's gap, which the barrier for electrons subtracts, is unchecked, as are the density, the permittivity and the bonds.", "properties": {}}, "caveats": ["The potential feels no long-range field, and it sets where the ions near the interface end up, and so the interface's dipole. Melting eight pairs again in r²SCAN moved their mean barriers by up to 0.7 eV, and the standard errors leave that out.", "A stack has a gap if r²SCAN gives it over 0.3 eV at its one k-point. The others are averaged in, and the mean is unsound if they are the majority.", "By our own rule, a cell is partly crystallised if its cations' strongest Bragg peak is over half a perfect crystal's. Glassy ones have 0.15 to 0.4 of it, and some lie between.", "The hybrid's gaps of these glasses can miss those of real films by about 2 eV either way. Silica's is 9.9 eV against a measured 8.9 (Afanas'ev and Stesmans, 2000)."], "against_photoemission": "This very pair wasn't compared. In the check's Sc₂O₃ on Si, the insulator's conduction edge over the channel's valence edge is 0.33 eV below one group's measured value, and the barrier for holes is 0.51 eV above what follows from that group's gap of the insulator. This design may miss by another amount.", "this_stack": {"electron_barrier_ev": 1.441, "hole_barrier_ev": 3.27, "r2scan_gap_at_one_k_point_ev": 1.172}, "mean_of_all_stacks": {"electron_barrier_ev": 1.398, "hole_barrier_ev": 3.311, "percent_with_a_gap": 100.0}, "partly_crystallised": false, "strongest_bragg_peak_of_the_cations": 0.409, "mean_atom_of_the_channel_faces": {"bonds_to_insulator_anions": 2.0, "bonds_to_insulator_cations": 0.0, "bonds_along_the_face": 0.0, "share_with_under_four_bonds": 0.0}, "largest_force_left_ev_angstrom": 0.091, "quench_ps": 13.8, "structure_from_learned_potential": {"lattice_angstrom": [[10.88, 0.0, 0.0], [0.0, 10.88, 0.0], [0.0, 0.0, 29.673]], "sites_fractional": [["Si", 0.0073, 0.0211, 0.4561], ["Si", 0.2187, 0.2192, 0.4656], ["Si", 0.0219, 0.5184, 0.4618], ["Si", 0.22, 0.737, 0.4638], ["Si", 0.5297, 0.0152, 0.4562], ["Si", 0.7276, 0.2288, 0.4627], ["Si", 0.5082, 0.5147, 0.4654], ["Si", 0.7237, 0.7267, 0.4574], ["Si", 0.1268, 0.372, 0.4167], ["Si", 0.372, 0.1231, 0.4174], ["Si", 0.1225, 0.8779, 0.4139], ["Si", 0.372, 0.6294, 0.4184], ["Si", 0.6189, 0.3744, 0.4175], ["Si", 0.8729, 0.1357, 0.4122], ["Si", 0.629, 0.8733, 0.41], ["Si", 0.8741, 0.6194, 0.4152], ["Si", 0.0014, 0.2554, 0.3671], ["Si", 0.2515, 0.9992, 0.3682], ["Si", 0.9968, 0.7498, 0.3683], ["Si", 0.2526, 0.4993, 0.3698], ["Si", 0.4953, 0.2509, 0.3694], ["Si", 0.7551, 0.0017, 0.3663], ["Si", 0.4958, 0.7486, 0.3678], ["Si", 0.7471, 0.4956, 0.3689], ["Si", 0.125, 0.125, 0.3208], ["Si", 0.375, 0.375, 0.3208], ["Si", 0.125, 0.625, 0.3208], ["Si", 0.375, 0.875, 0.3208], ["Si", 0.625, 0.125, 0.3208], ["Si", 0.875, 0.375, 0.3208], ["Si", 0.625, 0.625, 0.3208], ["Si", 0.875, 0.875, 0.3208], ["Si", 0.0, 0.0, 0.275], ["Si", 0.25, 0.25, 0.275], ["Si", 0.0, 0.5, 0.275], ["Si", 0.25, 0.75, 0.275], ["Si", 0.5, 0.0, 0.275], ["Si", 0.75, 0.25, 0.275], ["Si", 0.5, 0.5, 0.275], ["Si", 0.75, 0.75, 0.275], ["Si", 0.125, 0.375, 0.2292], ["Si", 0.375, 0.125, 0.2292], ["Si", 0.125, 0.875, 0.2292], ["Si", 0.375, 0.625, 0.2292], ["Si", 0.625, 0.375, 0.2292], ["Si", 0.875, 0.125, 0.2292], ["Si", 0.625, 0.875, 0.2292], ["Si", 0.875, 0.625, 0.2292], ["Si", 0.0, 0.25, 0.1833], ["Si", 0.25, 0.0, 0.1833], ["Si", 0.0, 0.75, 0.1833], ["Si", 0.25, 0.5, 0.1833], ["Si", 0.5, 0.25, 0.1833], ["Si", 0.75, 0.0, 0.1833], ["Si", 0.5, 0.75, 0.1833], ["Si", 0.75, 0.5, 0.1833], ["Si", 0.125, 0.125, 0.1375], ["Si", 0.375, 0.375, 0.1375], ["Si", 0.125, 0.625, 0.1375], ["Si", 0.375, 0.875, 0.1375], ["Si", 0.625, 0.125, 0.1375], ["Si", 0.875, 0.375, 0.1375], ["Si", 0.625, 0.625, 0.1375], ["Si", 0.875, 0.875, 0.1375], ["Si", 0.0061, 0.9932, 0.0928], ["Si", 0.2543, 0.2454, 0.0912], ["Si", 0.9989, 0.4998, 0.0904], ["Si", 0.2506, 0.7514, 0.0893], ["Si", 0.4993, 0.0002, 0.0891], ["Si", 0.7519, 0.249, 0.0918], ["Si", 0.5011, 0.5002, 0.092], ["Si", 0.7522, 0.7462, 0.0927], ["Si", 0.1245, 0.3684, 0.0471], ["Si", 0.3767, 0.1248, 0.0403], ["Si", 0.1244, 0.8746, 0.0416], ["Si", 0.3809, 0.6266, 0.0447], ["Si", 0.6274, 0.3745, 0.0464], ["Si", 0.8809, 0.1193, 0.05], ["Si", 0.631, 0.8708, 0.0469], ["Si", 0.8696, 0.6216, 0.0439], ["Si", 0.0147, 0.2246, 0.0025], ["Si", 0.2252, 0.0239, 0.9945], ["Si", 0.9705, 0.7682, 0.9988], ["Si", 0.2707, 0.4751, 0.0052], ["Si", 0.4891, 0.2769, 0.9977], ["Si", 0.774, 0.9821, 0.0039], ["Si", 0.5329, 0.7289, 0.9995], ["Si", 0.7265, 0.5102, 0.9963], ["O", 0.2564, 0.2608, 0.5176], ["O", 0.3125, 0.8637, 0.7305], ["O", 0.5115, 0.2692, 0.5761], ["Sc", 0.8718, 0.8911, 0.5499], ["O", 0.8953, 0.584, 0.8753], ["O", 0.7536, 0.5138, 0.5692], ["O", 0.0771, 0.092, 0.6392], ["O", 0.9978, 0.2329, 0.5746], ["Zr", 0.4916, 0.3058, 0.8807], ["O", 0.0497, 0.3568, 0.8795], ["O", 0.8674, 0.0935, 0.8933], ["O", 0.3707, 0.0913, 0.762], ["Sc", 0.7049, 0.593, 0.8957], ["O", 0.1467, 0.5727, 0.8736], ["Zr", 0.6867, 0.9376, 0.639], ["Zr", 0.021, 0.942, 0.6866], ["O", 0.9174, 0.9544, 0.4904], ["O", 0.0079, 0.6906, 0.9551], ["O", 0.7392, 0.7766, 0.6014], ["O", 0.6594, 0.5951, 0.8327], ["O", 0.338, 0.6526, 0.7945], ["O", 0.52, 0.9249, 0.6019], ["O", 0.2485, 0.7882, 0.5155], ["O", 0.0758, 0.6306, 0.7966], ["O", 0.5457, 0.8492, 0.7892], ["Sc", 0.144, 0.4723, 0.657], ["O", 0.8273, 0.733, 0.7756], ["Sc", 0.8408, 0.4081, 0.6838], ["O", 0.6238, 0.9086, 0.7044], ["O", 0.9212, 0.2437, 0.6928], ["O", 0.9701, 0.4976, 0.6405], ["Sc", 0.0333, 0.237, 0.7455], ["O", 0.7576, 0.4482, 0.9463], ["O", 0.4908, 0.8032, 0.9559], ["O", 0.4998, 0.682, 0.5656], ["O", 0.1295, 0.1173, 0.8239], ["O", 0.4298, 0.706, 0.6774], ["Sc", 0.7062, 0.8982, 0.7666], ["Sc", 0.4451, 0.7395, 0.7448], ["O", 0.1093, 0.3629, 0.7903], ["Sc", 0.7465, 0.5534, 0.773], ["O", 0.7801, 0.2828, 0.5091], ["O", 0.1668, 0.3266, 0.6979], ["Sc", 0.8629, 0.6481, 0.6277], ["O", 0.3124, 0.329, 0.9043], ["O", 0.6851, 0.2495, 0.8715], ["O", 0.3016, 0.9971, 0.5714], ["Zr", 0.3579, 0.3625, 0.5641], ["O", 0.6305, 0.6215, 0.9792], ["Sc", 0.9936, 0.4735, 0.829], ["O", 0.9275, 0.2771, 0.9624], ["O", 0.7998, 0.9334, 0.8294], ["Sc", 0.488, 0.5327, 0.8124], ["O", 0.7993, 0.0238, 0.5902], ["Sc", 0.2146, 0.9769, 0.7707], ["O", 0.1446, 0.8567, 0.648], ["O", 0.9747, 0.7329, 0.5788], ["Zr", 0.467, 0.0082, 0.8167], ["Sc", 0.5453, 0.4467, 0.7036], ["O", 0.1235, 0.0852, 0.7243], ["O", 0.8727, 0.8794, 0.9846], ["Sc", 0.5212, 0.0845, 0.7103], ["O", 0.8922, 0.1605, 0.7899], ["Sc", 0.15, 0.124, 0.5647], ["Zr", 0.1353, 0.815, 0.5789], ["Sc", 0.0331, 0.5347, 0.9233], ["O", 0.3087, 0.9117, 0.8296], ["Sc", 0.2215, 0.1701, 0.6696], ["O", 0.9036, 0.5229, 0.7342], ["O", 0.538, 0.9738, 0.8798], ["Zr", 0.1985, 0.282, 0.8519], ["Sc", 0.3889, 0.8766, 0.9096], ["O", 0.6192, 0.6207, 0.4788], ["Sc", 0.4085, 0.6136, 0.6204], ["O", 0.3852, 0.3845, 0.9901], ["O", 0.3862, 0.4505, 0.7423], ["O", 0.7616, 0.7784, 0.5075], ["O", 0.278, 0.9727, 0.9478], ["O", 0.4846, 0.4499, 0.6362], ["Sc", 0.8825, 0.7581, 0.8426], ["O", 0.7519, 0.774, 0.8953], ["O", 0.2632, 0.4943, 0.6026], ["Zr", 0.9991, 0.681, 0.7346], ["O", 0.5005, 0.2629, 0.7153], ["O", 0.8524, 0.0043, 0.674], ["Sc", 0.2016, 0.7376, 0.8392], ["O", 0.7937, 0.3063, 0.6184], ["O", 0.4981, 0.4934, 0.8858], ["O", 0.574, 0.592, 0.7508], ["O", 0.3989, 0.1817, 0.8414], ["O", 0.0356, 0.8637, 0.8476], ["Zr", 0.4135, 0.8522, 0.5519], ["Sc", 0.2284, 0.5104, 0.7666], ["Zr", 0.7272, 0.2652, 0.7937], ["O", 0.2062, 0.5209, 0.9585], ["O", 0.628, 0.1185, 0.474], ["O", 0.6043, 0.1054, 0.6487], ["O", 0.9812, 0.4627, 0.5091], ["Sc", 0.6723, 0.6654, 0.55], ["O", 0.9252, 0.7613, 0.6781], ["Sc", 0.312, 0.5304, 0.9016], ["O", 0.6236, 0.086, 0.7778], ["Zr", 0.8973, 0.155, 0.6276], ["O", 0.4849, 0.9349, 0.499], ["O", 0.1199, 0.6284, 0.4734], ["Zr", 0.7672, 0.2298, 0.9309], ["Sc", 0.4503, 0.1054, 0.6065], ["O", 0.4465, 0.4603, 0.5116], ["O", 0.049, 0.9646, 0.5632], ["O", 0.7065, 0.515, 0.6598], ["O", 0.1535, 0.5918, 0.7086], ["Sc", 0.7169, 0.949, 0.8942], ["O", 0.7198, 0.0554, 0.9589], ["O", 0.5537, 0.35, 0.81], ["Sc", 0.6416, 0.3986, 0.6054], ["O", 0.56, 0.256, 0.9483], ["O", 0.1136, 0.1132, 0.4822], ["Sc", 0.4088, 0.281, 0.7734], ["O", 0.2803, 0.2258, 0.6064], ["Zr", 0.9601, 0.0414, 0.8393], ["Sc", 0.8853, 0.3693, 0.5518], ["O", 0.8272, 0.4089, 0.8127], ["O", 0.7085, 0.374, 0.7376], ["O", 0.3254, 0.7157, 0.8893], ["O", 0.3689, 0.0503, 0.667], ["O", 0.3055, 0.7616, 0.6025], ["O", 0.1193, 0.1289, 0.9834], ["O", 0.0559, 0.8671, 0.7486], ["Sc", 0.3288, 0.8624, 0.6628], ["O", 0.3198, 0.4118, 0.8235]]}, "structure_after_r2scan": {"lattice_angstrom": [[10.88, 0.0, 0.0], [0.0, 10.88, 0.0], [0.0, 0.0, 29.673]], "sites_fractional": [["Si", 0.0084, 0.0254, 0.4531], ["Si", 0.2197, 0.2236, 0.4637], ["Si", 0.0219, 0.5226, 0.4597], ["Si", 0.2207, 0.74, 0.4603], ["Si", 0.532, 0.0199, 0.4543], ["Si", 0.7284, 0.235, 0.4611], ["Si", 0.5087, 0.5171, 0.4641], ["Si", 0.7243, 0.7287, 0.4552], ["Si", 0.127, 0.3752, 0.4158], ["Si", 0.3721, 0.1258, 0.4168], ["Si", 0.1225, 0.8805, 0.4121], ["Si", 0.3731, 0.6316, 0.4176], ["Si", 0.6182, 0.3774, 0.4165], ["Si", 0.8729, 0.1409, 0.4111], ["Si", 0.6294, 0.8761, 0.4089], ["Si", 0.8738, 0.6216, 0.4138], ["Si", 0.003, 0.2571, 0.3661], ["Si", 0.2528, 0.0011, 0.3673], ["Si", 0.9975, 0.7505, 0.3672], ["Si", 0.2535, 0.5007, 0.369], ["Si", 0.4965, 0.2516, 0.3686], ["Si", 0.7568, 0.0038, 0.3658], ["Si", 0.4973, 0.7496, 0.367], ["Si", 0.7473, 0.4967, 0.368], ["Si", 0.125, 0.125, 0.3208], ["Si", 0.375, 0.375, 0.3208], ["Si", 0.125, 0.625, 0.3208], ["Si", 0.375, 0.875, 0.3208], ["Si", 0.625, 0.125, 0.3208], ["Si", 0.875, 0.375, 0.3208], ["Si", 0.625, 0.625, 0.3208], ["Si", 0.875, 0.875, 0.3208], ["Si", 0.0, 0.0, 0.275], ["Si", 0.25, 0.25, 0.275], ["Si", 0.0, 0.5, 0.275], ["Si", 0.25, 0.75, 0.275], ["Si", 0.5, 0.0, 0.275], ["Si", 0.75, 0.25, 0.275], ["Si", 0.5, 0.5, 0.275], ["Si", 0.75, 0.75, 0.275], ["Si", 0.125, 0.375, 0.2292], ["Si", 0.375, 0.125, 0.2292], ["Si", 0.125, 0.875, 0.2292], ["Si", 0.375, 0.625, 0.2292], ["Si", 0.625, 0.375, 0.2292], ["Si", 0.875, 0.125, 0.2292], ["Si", 0.625, 0.875, 0.2292], ["Si", 0.875, 0.625, 0.2292], ["Si", 0.0, 0.25, 0.1833], ["Si", 0.25, 0.0, 0.1833], ["Si", 0.0, 0.75, 0.1833], ["Si", 0.25, 0.5, 0.1833], ["Si", 0.5, 0.25, 0.1833], ["Si", 0.75, 0.0, 0.1833], ["Si", 0.5, 0.75, 0.1833], ["Si", 0.75, 0.5, 0.1833], ["Si", 0.125, 0.125, 0.1375], ["Si", 0.375, 0.375, 0.1375], ["Si", 0.125, 0.625, 0.1375], ["Si", 0.375, 0.875, 0.1375], ["Si", 0.625, 0.125, 0.1375], ["Si", 0.875, 0.375, 0.1375], ["Si", 0.625, 0.625, 0.1375], ["Si", 0.875, 0.875, 0.1375], ["Si", 0.0052, 0.9936, 0.0926], ["Si", 0.2539, 0.2454, 0.0906], ["Si", 0.9992, 0.4994, 0.0901], ["Si", 0.2501, 0.7516, 0.0892], ["Si", 0.4984, 0.0004, 0.089], ["Si", 0.7516, 0.249, 0.0917], ["Si", 0.5004, 0.5006, 0.0915], ["Si", 0.7517, 0.7462, 0.0922], ["Si", 0.1229, 0.3675, 0.0459], ["Si", 0.3752, 0.1238, 0.0391], ["Si", 0.1233, 0.8744, 0.0413], ["Si", 0.3786, 0.6262, 0.0437], ["Si", 0.6263, 0.373, 0.0456], ["Si", 0.8788, 0.1194, 0.0495], ["Si", 0.6291, 0.8712, 0.0463], ["Si", 0.8697, 0.6206, 0.0431], ["Si", 0.0132, 0.2221, 0.0014], ["Si", 0.2227, 0.0223, 0.994], ["Si", 0.9694, 0.7696, 0.9986], ["Si", 0.2697, 0.4741, 0.0039], ["Si", 0.4867, 0.2772, 0.9969], ["Si", 0.7728, 0.9815, 0.0032], ["Si", 0.5319, 0.7281, 0.9991], ["Si", 0.725, 0.5094, 0.996], ["O", 0.2567, 0.2642, 0.5159], ["O", 0.3105, 0.8643, 0.7265], ["O", 0.5092, 0.2607, 0.5716], ["Sc", 0.8724, 0.8981, 0.5462], ["O", 0.8909, 0.5828, 0.8745], ["O", 0.7524, 0.5163, 0.5682], ["O", 0.0786, 0.096, 0.6374], ["O", 0.0009, 0.2392, 0.5726], ["Zr", 0.4896, 0.3051, 0.8795], ["O", 0.0516, 0.3577, 0.8787], ["O", 0.8616, 0.0934, 0.8914], ["O", 0.3677, 0.0898, 0.7597], ["Sc", 0.7002, 0.5893, 0.8946], ["O", 0.1418, 0.5771, 0.8726], ["Zr", 0.6874, 0.942, 0.6359], ["Zr", 0.0231, 0.9452, 0.6833], ["O", 0.9165, 0.9594, 0.4871], ["O", 0.0087, 0.6967, 0.9536], ["O", 0.7435, 0.7795, 0.599], ["O", 0.6573, 0.592, 0.8306], ["O", 0.3317, 0.6509, 0.7907], ["O", 0.5174, 0.9245, 0.6008], ["O", 0.2524, 0.7944, 0.5114], ["O", 0.0713, 0.6254, 0.7938], ["O", 0.5409, 0.8496, 0.785], ["Sc", 0.1353, 0.4739, 0.6537], ["O", 0.824, 0.7337, 0.774], ["Sc", 0.8298, 0.4077, 0.6794], ["O", 0.6299, 0.9142, 0.7019], ["O", 0.9163, 0.2465, 0.6894], ["O", 0.9616, 0.497, 0.6346], ["Sc", 0.0262, 0.2381, 0.7427], ["O", 0.755, 0.4484, 0.9455], ["O", 0.4919, 0.7992, 0.9541], ["O", 0.5008, 0.6854, 0.5629], ["O", 0.1249, 0.1149, 0.8232], ["O", 0.4279, 0.7032, 0.6741], ["Sc", 0.7033, 0.9015, 0.7653], ["Sc", 0.439, 0.7368, 0.7419], ["O", 0.1059, 0.3604, 0.7886], ["Sc", 0.7407, 0.5521, 0.7699], ["O", 0.7787, 0.2896, 0.5079], ["O", 0.1595, 0.3298, 0.6955], ["Sc", 0.8808, 0.6607, 0.6207], ["O", 0.311, 0.3284, 0.902], ["O", 0.6848, 0.2545, 0.8698], ["O", 0.2969, 0.9954, 0.569], ["Zr", 0.3597, 0.367, 0.5646], ["O", 0.6285, 0.6202, 0.9789], ["Sc", 0.9937, 0.4734, 0.8295], ["O", 0.9249, 0.2736, 0.9609], ["O", 0.7921, 0.9317, 0.829], ["Sc", 0.483, 0.5329, 0.8109], ["O", 0.797, 0.0286, 0.5868], ["Sc", 0.2121, 0.9766, 0.7677], ["O", 0.1472, 0.8638, 0.6437], ["O", 0.9818, 0.7425, 0.5731], ["Zr", 0.4625, 0.0062, 0.8148], ["Sc", 0.5379, 0.4402, 0.7004], ["O", 0.1211, 0.089, 0.7224], ["O", 0.8714, 0.8797, 0.9833], ["Sc", 0.5206, 0.0836, 0.7078], ["O", 0.8867, 0.156, 0.7873], ["Sc", 0.1519, 0.1322, 0.5614], ["Zr", 0.1416, 0.8302, 0.5743], ["Sc", 0.0306, 0.54, 0.9235], ["O", 0.3032, 0.9094, 0.8255], ["Sc", 0.2219, 0.1741, 0.6683], ["O", 0.888, 0.5334, 0.7259], ["O", 0.5326, 0.9703, 0.8777], ["Zr", 0.1964, 0.2794, 0.8502], ["Sc", 0.3872, 0.8725, 0.9093], ["O", 0.6206, 0.623, 0.4767], ["Sc", 0.4036, 0.6147, 0.6163], ["O", 0.3844, 0.3854, 0.9871], ["O", 0.3784, 0.4459, 0.7399], ["O", 0.7649, 0.7787, 0.5054], ["O", 0.2749, 0.9688, 0.9471], ["O", 0.4692, 0.4426, 0.6247], ["Sc", 0.8747, 0.7565, 0.8416], ["O", 0.7445, 0.7706, 0.8942], ["O", 0.2527, 0.4993, 0.6007], ["Zr", 0.993, 0.6846, 0.7329], ["O", 0.4909, 0.2607, 0.712], ["O", 0.8551, 0.0052, 0.6697], ["Sc", 0.1993, 0.7352, 0.8364], ["O", 0.7925, 0.305, 0.6139], ["O", 0.4956, 0.4924, 0.8841], ["O", 0.5667, 0.5876, 0.7484], ["O", 0.3974, 0.1811, 0.8391], ["O", 0.0282, 0.8608, 0.8447], ["Zr", 0.4168, 0.8528, 0.5487], ["Sc", 0.2207, 0.5068, 0.7631], ["Zr", 0.7249, 0.2656, 0.7937], ["O", 0.2048, 0.5207, 0.9569], ["O", 0.6303, 0.1231, 0.4716], ["O", 0.6022, 0.1079, 0.6461], ["O", 0.9804, 0.4704, 0.5076], ["Sc", 0.6733, 0.6668, 0.548], ["O", 0.9339, 0.7641, 0.6737], ["Sc", 0.3084, 0.5289, 0.8998], ["O", 0.6192, 0.0867, 0.7765], ["Zr", 0.8992, 0.1571, 0.6239], ["O", 0.4918, 0.9402, 0.4981], ["O", 0.1204, 0.6327, 0.4709], ["Zr", 0.7645, 0.2282, 0.9303], ["Sc", 0.4479, 0.1055, 0.6039], ["O", 0.4512, 0.464, 0.5114], ["O", 0.0458, 0.9765, 0.5602], ["O", 0.6789, 0.4897, 0.6577], ["O", 0.1446, 0.5918, 0.7061], ["Sc", 0.7109, 0.946, 0.8939], ["O", 0.7165, 0.0531, 0.9578], ["O", 0.5492, 0.3507, 0.8082], ["Sc", 0.6373, 0.3911, 0.5997], ["O", 0.5567, 0.2543, 0.9469], ["O", 0.1144, 0.1167, 0.4793], ["Sc", 0.4054, 0.2794, 0.7718], ["O", 0.2806, 0.2274, 0.6049], ["Zr", 0.9554, 0.0398, 0.8378], ["Sc", 0.8864, 0.376, 0.5505], ["O", 0.8315, 0.4096, 0.8081], ["O", 0.702, 0.3705, 0.7367], ["O", 0.3272, 0.713, 0.8852], ["O", 0.3677, 0.0513, 0.6649], ["O", 0.3056, 0.7639, 0.5988], ["O", 0.1167, 0.1266, 0.9813], ["O", 0.0548, 0.8685, 0.7457], ["Sc", 0.3308, 0.8637, 0.6591], ["O", 0.3149, 0.4141, 0.8221]]}, "definitions": "The barrier for holes is the channel's valence edge less the insulator's, and that for electrons is the insulator's conduction edge less the channel's. By our own rule, the glass's valence edge passes over one filled level for every 20 anions, which in oxides usually puts it 0.2 to 0.7 eV under the highest, and with nitrogen can put it further. Its conduction edge passes over up to as many empty levels that are spread over fewer than ten atoms.", "run_times": ["r²SCAN and HSE06 on the channel's crystal in our DFT code (8 atoms): 26 s on 16 vCPUs (Intel Xeon).", "melt, quench and vibrations of the glass with PET-MAD, 6 runs (106 atoms): 1,448 to 1,593 s each on 4 vCPUs (AMD EPYC, Intel Xeon).", "r²SCAN relaxation of the glass in our DFT code, 6 runs (106 atoms): 140 to 406 s each on 16 vCPUs (AMD EPYC, Intel Xeon).", "levels of the glass in our DFT code, once with HSE06 and twice with dielectric-dependent PBE0, 6 runs (106 atoms): 230 to 471 s each on 16 vCPUs (AMD EPYC, Intel Xeon).", "melt and quench of the insulator on the channel with PET-MAD, 10 runs (218 atoms): 555 to 1,508 s each on 16 vCPUs (AMD EPYC, Intel Xeon).", "r²SCAN relaxation of the stack in our DFT code, 10 runs (218 atoms): 106 to 323 s each on 16 vCPUs (AMD EPYC, Intel Xeon)."]}